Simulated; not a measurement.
{"formula": "RbSr3Br7", "space_group": "C2/m", "property": "relaxed structure and formation energy", "method": {"name": "r²SCAN+rVV10", "program": "dft"}, "notes": ["A learned potential took the relaxation's first steps, and DFT finished it. No distortion of lower symmetry was looked for, except any that an order of spins or orbitals brings, so the crystal may be unstable against one.", "The hull is built from a list of measured and predicted phases of these elements, in the same method. Most of those were relaxed by a learned potential and then loosely by DFT, which in a few left the potential's cell as it was.", "A label such as Sr1 counts that element's sites, in the structure's order.", "The formation energy is relative to bcc Rb, fcc Sr (ferromagnetic in r²SCAN+rVV10, unlike the real metal; the moments lower that metal by about 8 meV per Sr atom) and solid Br₂.", "Our list of phases has no other structure of this formula, so none was compared.", "The gap of a halide in r²SCAN+rVV10 is typically 25 to 35% too narrow, by our tests."], "values": {"formation_energy_eV_per_atom": -2.31, "energy_above_hull_meV_per_atom": 58, "cohesive_energy_eV_per_atom": 3.86, "band_gap_eV": 4.52, "gap_is_direct": true, "least_direct_gap_eV": 4.52, "density_g_per_cm3": 3.93, "volume_Å3_per_atom": 34.82, "magnetic_order": "none", "dimensions_of_bonding": 3, "is_polar": false, "nearest_neighbours_Å": {"Sr–Br": 2.97, "Rb–Br": 3.35}, "neighbours": {"Rb": "8 Br (2 at 3.35, 2 at 3.76 and 4 at 3.82 Å, the nearest two 180° apart)", "Sr1": "6 Br (2 at 2.97 and 4 at 3.04 Å) [SrBr₆ octahedron, angles 81 to 99°]", "Sr2": "7 Br at 3.03 to 3.22 Å [distorted SrBr₇ pentagonal bipyramid]", "Br1": "2 Sr at 3.03 Å (180° apart) and 2 Rb at 3.76 Å", "Br2": "3 Sr (1 at 2.97 and 2 at 3.13 Å) and 1 Rb at 3.35 Å", "Br3": "3 Sr (1 at 3.04, 1 at 3.07 and 1 at 3.22 Å) and 1 Rb at 3.82 Å"}, "lowest_mixture_of_other_formulas": [{"formula": "RbSr2Br5", "space_group": "P2_1/c", "share_of_atoms": 0.727, "formation_energy_eV_per_atom": -2.347, "structure_is_from": "the Materials Project"}, {"formula": "SrBr2", "space_group": "P4/n", "share_of_atoms": 0.273, "formation_energy_eV_per_atom": -2.424, "structure_is_from": "the Materials Project"}], "energy_above_that_mixture_meV_per_atom": 58}, "structure": {"cell": {"a": 9.608, "b": 11.177, "c": 7.527, "beta": 108.59}, "sites": [["Rb", "2a", 0, 0, 0], ["Sr", "2b", 0, 0.5, 0], ["Sr", "4h", 0, 0.271, 0.5], ["Br", "2c", 0, 0, 0.5], ["Br", "4i", 0.3476, 0, 0.2871], ["Br", "8j", 0.1756, 0.2924, 0.2244]], "relaxed_in": "r²SCAN+rVV10", "before_relaxation": {"source": "a calculated one from the Alexandria database", "space_group": "C2/m", "cell": {"a": 10.103, "b": 11.226, "c": 7.94, "beta": 112.56}, "sites": [["Rb", "2a", 0, 0, 0], ["Sr", "2b", 0, 0.5, 0], ["Sr", "4h", 0, 0.272, 0.5], ["Br", "2c", 0, 0, 0.5], ["Br", "4i", 0.3552, 0, 0.2683], ["Br", "8j", 0.1645, 0.2889, 0.2382]]}}, "notes_on_the_results": {"notes": ["Through its 6 Br, Sr1 shares edges with 4 Sr, and corners with 4 Sr (Sr–Br–Sr 141°). Through its 7 Br, Sr2 shares edges with 5 Sr, and corners with 3 Sr. That count leaves out Rb.", "No moments survive from a start with parallel spins.", "The band gap is direct, at Γ."], "on_the_method": {"known_error": "On compounds with a large volume per atom in our tests, it missed measured formation enthalpies by 0.06 eV per atom and volumes by 1.7% on average. Its competing phases and elements may have used any of our builds. Put on one zero, their energies agreed within 0.13 meV per atom in nine of ten, but about one magnetic run in fifty ended in another state."}}, "run_times": {"relaxation_and_ground_state": ["The learned potential PET-MAD, first guess at the structure, which DFT may not use (11 atoms): 11 s on 4 vCPUs (AMD EPYC).", "r²SCAN+rVV10 single point (11 atoms, 3×3×3 k-mesh, spin-polarised): 30 s on 4 vCPUs (Intel Xeon).", "r²SCAN+rVV10 single point (11 atoms, 96 k-points): 14 s on 16 vCPUs (Intel Xeon).", "r²SCAN+rVV10 relaxation (11 atoms, 3×3×3 k-mesh, 6 steps): 9 s on 16 vCPUs (Intel Xeon).", "r²SCAN+rVV10 single point with band energies (11 atoms, 3×3×3 k-mesh, bands at 47 k-points): 11 s on 16 vCPUs (Intel Xeon).", "r²SCAN+rVV10 single point with band energies (11 atoms, 3×3×3 k-mesh, bands at 15 k-points): 18 s on 4 vCPUs (Intel Xeon).", "Together these used 13 vCPU-minutes."]}}